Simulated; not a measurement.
{"formula": "Mn", "space_group": "P4_132", "property": "surface energy and work function", "of": {"face": "(1 0 0)", "termination": "2 Mn, with Mn at 0.46 Å beneath it as cut"}, "method": {"name": "r²SCAN on a slab", "program": "dft", "known_error": "In our r²SCAN tests on four faces of Fe and Ni, work functions were 0.25 to 1.0 eV too low, and Fe's mean surface energy matched measurement; other magnets' are untested."}, "notes": ["The slab was started in the crystal's magnetic order, and no other was tried at the face.", "The surface stress is rough: in our test on one face of a metal, it went from 0.8 to 1.9 N/m with the mesh and the thickness.", "The moments are sizes, for each element's outermost atoms, however deep those lie. Each is within a sphere whose radius is about 0.4 of its atom's shortest bond, so a change in that bond at the face changes the value by that alone.", "The cut breaks 55.1 Mn–Mn (2.49 to 2.88 Å) bonds per nm², for the two new faces together.", "The slab is bare and stoichiometric. A learned potential (PET-OMat) chose its cut and starting positions, from which r²SCAN relaxed it, with its middle held. A reconstruction may have been missed, and no other thickness was tried.", "The remaining notes are on the crystal's structure and ground state.", "A real form can lie above another if it is made at high pressure or temperature. DFT can also misrank two forms, as r²SCAN puts rutile above anatase, and hcp Co above bcc.", "r²SCAN can give a metal moments that are too large, or that the real one lacks, and can choose the wrong order.", "r²SCAN's large moments on Mn made several metals' volumes over 5% too large in our tests."], "caution": "The crystal's structure or ground state is in some doubt; see the notes after the results.", "values": {"surface_energy_J_per_m2": 1.89, "work_function_eV": 4.12, "tensile_surface_stress_averaged_over_directions_N_per_m": 0.3, "outer_atoms_move_out_from_slab_middle_A": {"Mn": {"least": -0.05, "greatest": 0.15}}, "moment_within_spheres_of_topmost_atoms_μB": {"Mn": 4.0}, "their_moment_within_spheres_in_the_crystal_μB": {"Mn": {"least": 3.15, "greatest": 3.76}}}, "measured": ["Measured on Mn (I-43m): work function 3.83 eV (recommended value).", "Measured on Mn (I-43m): work function 3.8 eV (photoelectric)."], "structure": {"cell": {"a": 6.586}, "sites": [["Mn", "8c", 0.0594, 0.0594, 0.0594], ["Mn", "12d", 0.125, 0.1975, 0.4475]], "relaxed_in": "r²SCAN", "starting_structure": "a measured one from the Crystallography Open Database", "slab": {"atoms": 40, "thickness_A": 13.1, "surface_cell": {"a": 6.55, "b": 6.65, "gamma": 90.0}}}, "ground_state": {"method": "r²SCAN", "program": "dft", "energy_above_hull_meV_per_atom": 21, "magnetic_order": "antiferromagnetic"}, "notes_on_the_results": {"notes": ["Another cut of this face gives 1.86 J/m².", "The remaining notes are on the crystal's structure and ground state.", "Its volume ends 13% larger than in the measured structure from which it began, which is beyond the usual error.", "The crystal lies 21 meV per atom above another structure of this formula, in space group Im-3m.", "A non-collinear magnetic order, of which none was calculated, is likely to be lower.", "In its magnetic order, a distortion strains the crystal by up to 0.9% and shifts atoms by up to 0.04 Å, which is averaged out in the structure that is given."]}, "run_times": {"this_property": ["The learned potential PET-OMat, first guess at the structure, which DFT may not use (20 atoms): 10 s on 4 vCPUs (AMD EPYC).", "The learned potential PET-OMat, screening and relaxations of candidate slabs, 3 runs (at most 96 atoms): from 77 s to 3.4 min (both of those: 1 face) on 16 vCPUs, summing to 7.2 min.", "r²SCAN relaxation in a fixed cell, 6 runs (spin-polarised, cell with vacuum): from 4.4 min (40 atoms, 36 k-points, 7 steps) to 9.5 min (60 atoms, 16 k-points, 7 steps) on 16 vCPUs (AMD EPYC), summing to 36 min.", "r²SCAN single point, 9 runs (spin-polarised): from 2.4 min (20 atoms, 648 k-points) to 13 min (60 atoms, 36 k-points, cell with vacuum) on 16 vCPUs, summing to 51 min.", "Together these used 25 vCPU-hours.", "These runs were for 6 cuts of its faces together."]}}